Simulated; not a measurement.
{"formula": "Sr3ZnRhO6", "space_group": "R-3c", "property": "relaxed structure and formation energy", "method": {"name": "r²SCAN", "program": "dft", "known_error": "On oxides and halides in our tests, it missed measured formation enthalpies by 0.07 eV per atom and volumes by 1% on average. Its competing phases and elements may have used any of our builds. Put on one zero, their energies agreed within 0.13 meV per atom in nine of ten, but about one magnetic run in fifty ended in another state."}, "notes": ["A learned potential took the relaxation's first steps, and DFT finished it. No distortion of lower symmetry was looked for, except any that an order of spins or orbitals brings, so the crystal may be unstable against one.", "The hull is built from a list of measured and predicted phases of these elements, in the same method. Most of those were relaxed by a learned potential and then loosely by DFT, which in a few left the potential's cell as it was.", "In our tests the cohesive energies of 22 transition metals missed by 0.4 eV per atom on average, and a compound carries its elements' errors in proportion.", "The formation energy is relative to fcc Sr (ferromagnetic in r²SCAN, unlike the real metal; the moments lower that metal by about 8 meV per Sr atom), hcp Zn, fcc Rh and O₂ molecules.", "Our list of phases has no other structure of this formula, so none was compared.", "The calculation leaves out spin–orbit coupling, which is strong on Rh, and can change or remove the moments, and with them the order and any gap.", "r²SCAN can choose the wrong magnetic order, or give one to a crystal that really has none."], "caution": "Some of these results are doubtful; see the notes after them.", "values": {"formation_energy_eV_per_atom": -2.273, "energy_above_hull_meV_per_atom": 0, "cohesive_energy_eV_per_atom": 4.94, "band_gap_eV": 0.09, "gap_is_direct": false, "least_direct_gap_eV": 0.13, "density_g_per_cm3": 5.9, "volume_Å3_per_atom": 13.48, "magnetic_order": "ferromagnetic", "kind_of_order_is_decided_in_this_method": true, "net_moment_μB_per_formula_unit": 1.0, "dimensions_of_bonding": 3, "is_polar": false, "nearest_neighbours_Å": {"Rh–O": 2.01, "Zn–O": 2.19, "Sr–O": 2.48}, "neighbours": {"Sr": "8 O (2 at 2.48, 4 at 2.64 and 2 at 2.71 Å)", "Zn": "6 O at 2.19 Å [ZnO₆ trigonal prism]", "Rh": "6 O at 2.01 Å [RhO₆ octahedron, angles 85 to 95°]", "O": "1 Rh at 2.01 Å, 1 Zn at 2.19 Å (Rh–O–Zn 83°) and 4 Sr (1 at 2.48, 2 at 2.64 and 1 at 2.71 Å)"}, "shortest_distances_of_other_pairs_Å": {"Zn–Rh": 2.78, "Sr–Rh": 3.2, "Sr–Zn": 3.51, "Sr–Sr": 3.58}, "lowest_mixture_of_other_formulas": [{"formula": "Sr4RhO6", "space_group": "R-3c", "share_of_atoms": 0.5, "formation_energy_eV_per_atom": -2.512, "structure_is_from": "the Materials Project"}, {"formula": "Sr2RhO4", "space_group": "I4_1/acd", "share_of_atoms": 0.318, "formation_energy_eV_per_atom": -2.217, "structure_is_from": "the Materials Project"}, {"formula": "ZnO", "space_group": "P6_3mc", "share_of_atoms": 0.182, "formation_energy_eV_per_atom": -1.636, "structure_is_from": "the Materials Project"}], "energy_above_that_mixture_meV_per_atom": -15}, "measured": ["Measured at an unlisted temperature: a = 9.619 Å and c = 11.106 Å (Journal of Alloys and Compounds 299, 118, 2000; COD 1521490). The relaxed volume is the same. In the measured cell, the relaxed fractional coordinates put every atom within 0.03 Å of its measured place.", "The measured magnetic order is antiferromagnetic, noncollinear, with k = (0, 1/2, 1), by neutron diffraction, on a powder, at low temperature (Hillier et al., Physical Review B, 2011).", "The measured ordered moment of its Rh atoms is 0.7 μB, by neutron diffraction, on a powder (Hillier et al., Physical Review B, 2011).", "The measured Néel temperature is 16 K, by muon spin relaxation, on a powder (Hillier et al., Physical Review B, 2011).", "A real order can be non-collinear, or repeat over a longer distance than any of the few arrangements that are calculated.", "An ordered moment that is measured by neutrons includes the orbital part, and in an antiferromagnet is lowered by zero-point fluctuations of the spins, while a calculated one is the spin within a sphere.", "Measured: volume 13.48 Å³/atom (diffraction)."], "structure": {"cell": {"a": 9.607, "c": 11.13}, "sites": [["Sr", "18e", 0.3649, 0, 0.25], ["Zn", "6a", 0, 0, 0.25], ["Rh", "6b", 0, 0, 0], ["O", "36f", 0.0202, 0.1726, 0.3877]], "relaxed_in": "r²SCAN", "before_relaxation": {"source": "a measured one from the Crystallography Open Database", "space_group": "R-3c", "cell": {"a": 9.619, "c": 11.106}, "sites": [["Sr", "18e", 0.3652, 0, 0.25], ["Zn", "6a", 0, 0, 0.25], ["Rh", "6b", 0, 0, 0], ["O", "36f", 0.0207, 0.1702, 0.3887]]}}, "notes_on_the_results": {"notes": ["Through its 8 O, Sr shares faces with 4 Sr and 2 Rh, edges with 4 Sr and 3 Zn, and corners with 4 Sr, 2 Zn and 2 Rh. Through its 6 O, Zn shares faces with 2 Rh, edges with 9 Sr, and corners with 6 Sr. Through its 6 O, Rh shares faces with 6 Sr and 2 Zn, and corners with 6 Sr.", "The relaxed crystal is itself among the listed phases, one from the Materials Project, and the Materials Project or the COD lists a sample in its space group.", "A distortion to a lower symmetry strains the crystal by up to 1.5% and shifts atoms by up to 0.09 Å, which is averaged out in the structure that is given. Before that averaging, Rh has 6 O (2 at 1.98, 2 at 2.00 and 2 at 2.05 Å).", "The band gap is indirect, from the zone-boundary point k = (0.5, 0.5, 0) to a point near k = (0.04, 0.38, 0.57). At their nearest, the two edges' k-points lie 0.26 Å⁻¹ apart. Both edges of the gap belong to the minority spin. The least direct gap within one spin lies at the zone-boundary point k = (0.5, 0.5, 0). Here k is in the reciprocal axes of the conventional cell.", "Without a U, the gap in r²SCAN of a compound with moments on an open d shell can be several times too narrow."]}, "run_times": {"relaxation_and_ground_state": ["r²SCAN single point, 3 runs (22 atoms): from 14 s (32 k-points, spin-polarised) to 21 s (80 k-points, spin-polarised, light settings) on 4 vCPUs (AMD EPYC), summing to 49 s.", "r²SCAN single point, 21 runs (spin-polarised): from 6 s (22 atoms, 108 k-points, light settings) to 3.2 min (44 atoms, 216 k-points) on 16 vCPUs, summing to 17 min.", "r²SCAN relaxation, 5 runs (spin-polarised): from 16 s (22 atoms, 128 k-points, 5 steps) to 4.8 min (44 atoms, 72 k-points, 9 steps) on 16 vCPUs (AMD EPYC), summing to 11 min.", "r²SCAN single point (22 atoms, 108 k-points, spin-polarised, light settings): 16 s on 16 vCPUs (AMD EPYC).", "r²SCAN single point with band energies, 3 runs (22 atoms, 320 k-points, spin-polarised): from 28 s (bands at 15 k-points) to 61 s (bands at 116 k-points) on 16 vCPUs (AMD EPYC), summing to 2.2 min.", "Together these used 8.1 vCPU-hours."]}}